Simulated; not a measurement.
{"formula": "Zn2TiO4", "space_group": "P4_322", "property": "core-level shift in X-ray photoemission", "of": {"line": "O 1s", "reference": "IrO₂, in space group 136"}, "method": {"name": "r²SCAN without spin–orbit coupling, with a core electron taken out of one atom in a supercell of 56 atoms, and the valence electrons relaxed (ΔSCF). Our own script subtracts the reference crystal's result", "program": "VASP 6.6.1, with our DFT code and pydefect 0.10.1 for a charged supercell's images", "known_error": "In our tests on 16 lines of oxides with a gap, 11 shifts were 0.4 to 1.5 eV above the measured ones, by 1.1 on average, and the others, which were Ti's and those of the narrow-gap Bi₂O₂Se, were up to 0.8 below them."}, "notes": ["The hole leaves the supercell charged. The screening part includes a correction of +0.50 eV for its periodic images, with the electrons' permittivity of 4.8 to 4.9 that our DFT code gives in r²SCAN.", "Counted from the valence band's top, as the known error's measurements of such crystals are too, a shift tells as much of that top as of the atom's charge. Counted from the Fermi level, as most spectra are, the line would lie higher by up to that top's real distance from the conduction band. The top is r²SCAN's, whose error differs between kinds of state, so a small shift between two crystals with unlike tops may be the functional's.", "The sites of O are numbered as the structure lists them, and a value without a site is the mean over its atoms.", "A positive shift is a higher binding energy than the reference's. The initial-state part is from the level's depth in the ground state, and the screening part is positive where the hole is screened less well than in the reference. Satellites, vibrations and surfaces are left out.", "The level's depth is from the crystal's own cell, and the screening part from two runs of the supercell with the same settings, with the hole and without. There the hole's atom is a species of its own, and the others may have softer PAW files.", "The reference was calculated at its measured structure.", "The remaining notes are on the crystal's structure and ground state.", "The gap in r²SCAN is typically 20 to 30% too narrow, by our tests."], "structure": {"cell": {"a": 6, "c": 8.38}, "sites": [["Zn", "4a", 0, 0.2432, 0], ["Zn", "4c", 0.2533, 0.2533, 0.625], ["Ti", "4b", 0.5, 0.2377, 0], ["O", "8d", 0.0244, 0.2647, 0.2502], ["O", "8d", 0.2651, 0.4845, 0.0168]], "relaxed_in": "r²SCAN", "starting_structure": "a measured one from the Crystallography Open Database"}, "values": {"binding_energy_from_the_valence_band_top_eV": 528.33, "binding_energy_shift_eV": -1.67, "initial_state_part_eV": -2.95, "screening_part_eV": 1.28, "binding_energy_from_the_valence_band_top_by_site_eV": {"O1": 528.36, "O2": 528.3}, "binding_energy_shift_by_site_eV": {"O1": -1.64, "O2": -1.7}, "initial_state_part_by_site_eV": {"O1": -2.92, "O2": -2.97}, "screening_part_by_site_eV": {"O1": 1.28, "O2": 1.27}, "counted_from": "the valence band's top", "reference_counted_from": "the Fermi level"}, "ground_state": {"method": "r²SCAN", "program": "our DFT code", "energy_above_hull_meV_per_atom": 12, "magnetic_order": "none"}, "run_times": {"this_property": ["Our DFT code, r²SCAN DFPT permittivity and Born charges with their ground state (28 atoms, 64 k-points, 64-point k-mesh for the field's response in a reduced basis): 2.9 min on 16 vCPUs (AMD EPYC).", "pydefect, image-charge correction: 2 s on 4 vCPUs (Intel Xeon).", "Its runs, timed or not, include those on its reference."]}}